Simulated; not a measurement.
{"formula": "Rh6Pt", "space_group": "C2/m", "property": "relaxed structure and formation energy", "method": {"name": "r²SCAN", "program": "dft", "known_error": "On alloys and other crystals with few anions or none in our tests, it missed measured formation enthalpies by 0.05 eV per atom and volumes by 1.5% on average. Its competing phases and elements may have used one too. Put on one zero, their energies agreed within 0.13 meV per atom in nine of ten, but about one magnetic run in fifty ended in another state."}, "notes": ["A learned potential took the relaxation's first steps, and DFT finished it. No distortion of lower symmetry was looked for, except any that an order of spins or orbitals brings, so the crystal may be unstable against one.", "The values with spin–orbit coupling rest on a further run, with no atom moved. All the others leave it out.", "The hull is built from a list of measured and predicted phases of these elements, in the same method. Most of those were relaxed by a learned potential and then loosely by DFT, which in a few left the potential's cell as it was.", "In our tests the cohesive energies of 22 transition metals missed by 0.4 eV per atom on average, and a compound carries its elements' errors in proportion.", "The states at the Fermi level are averaged over about 0.1 eV.", "A label such as Rh1 counts that element's sites, in the structure's order.", "The formation energy is relative to fcc Rh and fcc Pt.", "Our list of phases has no other structure of this formula, so none was compared."], "values": {"formation_energy_eV_per_atom": -0.014, "energy_above_hull_meV_per_atom": 0, "cohesive_energy_eV_per_atom": 5.49, "band_gap_eV": 0.0, "states_at_fermi_level_per_eV_per_atom": 1.31, "unenhanced_sommerfeld_coefficient_mJ_per_K2_per_mol_of_atoms": 3.08, "density_g_per_cm3": 13.83, "volume_Å3_per_atom": 13.94, "magnetic_order": "none", "formation_energy_with_spin_orbit_eV_per_atom": -0.018, "band_gap_with_spin_orbit_eV": 0.0, "states_at_fermi_level_with_spin_orbit_per_eV_per_atom": 1.3, "dimensions_of_bonding": 3, "is_polar": false, "nearest_neighbours_Å": {"Rh–Rh": 2.66, "Rh–Pt": 2.71}, "neighbours": {"Rh1": "11 Rh at 2.66 to 2.71 Å and 1 Pt at 2.72 Å [cuboctahedron]", "Rh2": "9 Rh at 2.66 to 2.73 Å and 3 Pt at 2.71 Å [cuboctahedron]", "Rh3": "10 Rh at 2.68 to 2.73 Å and 2 Pt at 2.71 Å [cuboctahedron]", "Pt": "12 Rh (10 at 2.71 and 2 at 2.72 Å) [cuboctahedron]"}, "shortest_distances_of_other_pairs_Å": {"Pt–Pt": 3.82}, "lowest_mixture_of_other_formulas": [{"formula": "Rh5Pt", "space_group": "Cmmm", "share_of_atoms": 0.571, "formation_energy_eV_per_atom": -0.017, "structure_is_from": "Alexandria"}, {"formula": "Rh8Pt", "space_group": "I4/mmm", "share_of_atoms": 0.429, "formation_energy_eV_per_atom": -0.012, "structure_is_from": "Alexandria"}], "energy_above_that_mixture_meV_per_atom": 0}, "structure": {"cell": {"a": 8.545, "b": 3.818, "c": 6.043, "beta": 98.12}, "sites": [["Rh", "4i", 0.1429, 0, 0.4315], ["Rh", "4i", 0.2851, 0, 0.8532], ["Rh", "4i", 0.427, 0, 0.288], ["Pt", "2a", 0, 0, 0]], "relaxed_in": "r²SCAN", "before_relaxation": {"source": "a guess, made by putting other elements into another crystal's structure, and relaxing or resizing it with learned potentials", "space_group": "C2/m", "cell": {"a": 8.546, "b": 3.828, "c": 6.049, "beta": 98.16}, "sites": [["Rh", "4i", 0.143, 0, 0.4307], ["Rh", "4i", 0.2854, 0, 0.8539], ["Rh", "4i", 0.4277, 0, 0.2876], ["Pt", "2a", 0, 0, 0]]}}, "notes_on_the_results": {"notes": ["The relaxed crystal is itself among the listed phases, one built by analogy with a form of PtAu₆.", "No lower state came from starting with parallel or opposed spins."]}, "run_times": {"relaxation_and_ground_state": ["The learned potential PET-MAD, first guess at the structure, which DFT may not use (7 atoms): 10 s on 4 vCPUs (Intel Xeon).", "r²SCAN single point, 19 runs (7 atoms): from 12 s (360 k-points, light settings) to 30 s (360 k-points, spin-polarised, light settings) on 4 vCPUs (AMD EPYC), summing to 6.7 min.", "r²SCAN single point (7 atoms, 960 k-points): 6 s on 16 vCPUs (AMD EPYC).", "r²SCAN relaxation, 2 runs (7 atoms, 4 steps): 9 s (400 k-points) and 11 s (960 k-points) on 16 vCPUs (AMD EPYC).", "r²SCAN single point with band energies (7 atoms, 480 k-points, bands at 598 k-points): 11 s on 16 vCPUs (AMD EPYC).", "r²SCAN single point with density of states (7 atoms, 240 k-points, 1,920-point k-mesh for the density of states): 8 s on 16 vCPUs (AMD EPYC).", "r²SCAN+SOC single point with density of states (7 atoms, 240 k-points, 1,920-point k-mesh for the density of states): 35 s on 16 vCPUs (AMD EPYC).", "Together these used 49 vCPU-minutes."]}}